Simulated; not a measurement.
{"formula": "Ta2NiRuSn2", "space_group": "I-42d", "property": "elastic stiffness", "method": {"name": "r²SCAN, from the stresses under strains of about 1% with the atoms relaxed, at 0 K", "program": "dft", "known_error": "In our tests of r²SCAN on semiconductors and insulators without moments, the bulk modulus was typically 6% from the measured one (167 crystals), and the shear modulus 4%, mostly too high (57)."}, "notes": ["The constants are the independent ones, in Voigt's notation, with x along a and y in the plane of a and b.", "The first three moduli are a polycrystal's, as Hill's means of Reuss's and Voigt's bounds, and they give the sound speeds and the Debye temperature. The hydrostatic bulk modulus is a single crystal's, in the limit of zero pressure. The minimum conductivity is Cahill's estimate of what vibrations alone would carry in the same solid fully disordered, at high temperature, and isn't the crystal's.", "An elastically stable crystal can still have unstable vibrations.", "The values leave out spin–orbit coupling.", "The remaining notes are on the crystal's structure and ground state.", "In an intermetallic compound, boride, carbide or silicide of a transition metal, the gap in r²SCAN can be too wide as well as too narrow."], "values": {"bulk_modulus_GPa": 173, "shear_modulus_GPa": 80.5, "young_modulus_GPa": 209, "poisson_ratio": 0.3, "elastically_stable": true, "elastic_constants_GPa": {"C11": 282, "C12": 119, "C13": 118, "C33": 281, "C44": 79.6, "C66": 79.6}, "density_g_per_cm3": 11.3, "hydrostatic_bulk_modulus_GPa": 173, "bulk_modulus_bounds_GPa": [173, 173], "shear_modulus_bounds_GPa": [80.5, 80.5], "universal_anisotropy_index": 0.0, "bulk_over_shear_modulus": 2.15, "young_moduli_along_x_y_z_GPa": [212, 212, 212], "linear_compressibilities_along_x_y_z_per_TPa": [1.92, 1.92, 1.96], "longitudinal_sound_speed_km_per_s": 4.98, "transverse_sound_speed_km_per_s": 2.67, "mean_sound_speed_km_per_s": 2.98, "debye_temperature_K": 335, "minimum_lattice_thermal_conductivity_W_per_m_K": 0.82}, "structure": {"cell": {"a": 6.077, "c": 12.111}, "sites": [["Ta", "8d", 0.2524, 0.25, 0.125], ["Ni", "4a", 0, 0, 0], ["Ru", "4b", 0, 0, 0.5], ["Sn", "8d", 0.7621, 0.25, 0.125]], "relaxed_in": "r²SCAN", "starting_structure": "a calculated one from the Open Quantum Materials Database"}, "ground_state": {"method": "r²SCAN", "program": "dft", "energy_above_hull_meV_per_atom": 0, "magnetic_order": "none"}, "run_times": {"this_property": ["r²SCAN relaxation in a fixed cell for the elastic constants, 4 runs (12 atoms, 11×11×11 k-mesh, 5 steps): 4.0 to 7.0 min each on 16 vCPUs (AMD EPYC), summing to 22 min."]}}